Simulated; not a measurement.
{"formula": "AgZn6Ga5", "space_group": "Pmmm", "property": "electric field gradients and quadrupole couplings", "method": {"name": "r²SCAN", "program": "dft", "known_error": "In our tests on 74 crystals, 83 quadrupole couplings of various elements lay typically 10% from the measured ones, and within 25% four times in five, though small ones can be far off."}, "notes": ["The gradients are for atoms at rest. Vzz is the tensor's principal value of largest size. A coupling is the size of eQVzz/h, for the isotope's tabulated quadrupole moment Q (Stone, IAEA, INDC(NDS)-0833, 2021). A site's number counts its element's sites in the structure's order."], "caution": "Some of these results are doubtful; see the notes after them.", "structure": {"cell": {"a": 4.023, "b": 6.14, "c": 8.097}, "sites": [["Ag", "1a", 0, 0, 0], ["Zn", "2s", 0.5, 0, 0.2475], ["Zn", "4u", 0, 0.3, 0.2476], ["Ga", "1c", 0, 0, 0.5], ["Ga", "2o", 0.5, 0.3002, 0], ["Ga", "2p", 0.5, 0.2987, 0.5]], "relaxed_in": "r²SCAN", "starting_structure": "a calculated one from the Alexandria database"}, "values": {"sites": {"Ag": {"Vzz_1e21_V_per_m2": -1.76, "asymmetry": 0.12}, "Zn1": {"Vzz_1e21_V_per_m2": -1.19, "asymmetry": 0.04, "isotope": "67Zn", "quadrupole_coupling_size_MHz": 3.5, "highest_NQR_line_MHz": 1.05}, "Zn2": {"Vzz_1e21_V_per_m2": -3.34, "asymmetry": 0.06, "isotope": "67Zn", "quadrupole_coupling_size_MHz": 9.86, "highest_NQR_line_MHz": 2.96}, "Ga1": {"Vzz_1e21_V_per_m2": -1.35, "asymmetry": 0.03, "Vzz_axis": "along b", "isotope": "69Ga", "quadrupole_coupling_size_MHz": 5.57, "highest_NQR_line_MHz": 2.78}, "Ga2": {"Vzz_1e21_V_per_m2": -5.76, "asymmetry": 0.25, "Vzz_axis": "along b (towards a neighbouring Ga)", "isotope": "69Ga", "quadrupole_coupling_size_MHz": 23.8, "highest_NQR_line_MHz": 12.0}, "Ga3": {"Vzz_1e21_V_per_m2": -4.7, "asymmetry": 0.37, "Vzz_axis": "along b (towards a neighbouring Ga)", "isotope": "69Ga", "quadrupole_coupling_size_MHz": 19.4, "highest_NQR_line_MHz": 9.94}}}, "ground_state": {"method": "r²SCAN", "program": "dft", "energy_above_hull_meV_per_atom": 90, "magnetic_order": "none"}, "notes_on_the_results": {"notes": ["At Ga1, a coarser mesh of k-points changes the gradient by 10%.", "By Löwdin's projections, Ga1's p orbital along the axis of Vzz holds 0.87 electrons, and the two across it 0.96 each on average; Ga2's p orbital along the axis of Vzz holds 0.91 electrons, and the two across it 0.93 each on average; Ga3's p orbital along the axis of Vzz holds 0.80 electrons, and the two across it 0.85 each on average. These counts move charge from anions to cations, so they compare only between sites with like neighbours, and to about 0.03 electron. In our tests an imbalance of under 0.2 electron followed the gradient poorly.", "At Ag, Zn1 and Zn2, a coarser mesh of k-points may change the gradient by up to a quarter, or by 0.04 × 10²¹ V/m² where it is small.", "The remaining notes are on the crystal's structure and ground state.", "The crystal's relaxation moved far from the starting structure.", "The crystal's relaxation began in space group P2/m with 12 atoms in the primitive cell, and ended within 0.03 Å of the higher symmetry of space group Pmmm."]}, "run_times": {"this_property": ["r²SCAN single point with electric field gradients, 2 runs (12 atoms): 14 s (432 k-points) and 24 s (896 k-points) on 16 vCPUs (AMD EPYC).", "r²SCAN single point (12 atoms, 480 k-points): 25 s on 16 vCPUs (AMD EPYC).", "Together these used 17 vCPU-minutes."]}}